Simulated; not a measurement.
{"title": "A matched pair for the selective deposition of Ru: Ru(EtCp)₂, with aniline as the inhibitor, on Ru(0001) and on bare HfO₂", "precursor": "Ru(EtCp)₂ [bis(ethylcyclopentadienyl)ruthenium]", "inhibitor": "aniline", "co-reactant": "H₂ [hydrogen]", "series": ["Selective deposition: Ru(EtCp)₂ [bis(ethylcyclopentadienyl)ruthenium], after aniline, on two surfaces. The first is bare Ru(0001), and the second is each member in turn"], "method": "Plane-wave PAW DFT, on periodic slabs. Learned potentials quenched any glass and proposed the poses and paths, and r²SCAN+rVV10 refined the lowest, so it gives the structures, bond lengths and charges. The other functionals' energies are single points on those structures, with hybrids only where the slab has a gap. A lower pose or path may exist, and only a few sorts of first reaction were searched. On a layer those were up to three sorts at what is left of the surface, and one attack on the inhibitor.", "known_errors": "Such calculations failed our test of whether they predict a measured selectivity. A kinetic rule, which we fixed beforehand, turned their energies into a call of growth on one surface, on the other, or with no selectivity. It was right for 22 of 50 published cases (44%), where always saying “no selectivity” is right for 25. Of the 25 selective cases it got 6 and had 3 backwards, and it called 9 of the other 25 selective. Where all the functionals agreed it was right for 19 of 38. On 24 further cases it got 11, as does that same guess. This tests the slabs, the energies and that rule together, and says nothing of any one energy's accuracy. The simpler comparisons of rates that are given here weren't tested themselves, and neither they nor the methods' agreement should be read as a forecast of whether or where a film grows. Each surface is one small, ideal patch, which is taken to stay as it is. A rate is that of the most reactive site that was found, however scarce, so a face with few such sites can seem as reactive as one with many. Steps, grain boundaries, dirt, later reactions, the precursor's decomposition in the gas and the growth of nuclei are left out, so a ratio of first steps' rates isn't a film's selectivity. This method's transition states missed our check against measurements: r²SCAN+rVV10 put 18 of 19, mostly of small molecules on silicon and metals, lower against the gas than experiments do, and was off by 0.38 eV on average (76% of their mean size, or 3.7 decades in a rate at 250 °C), and rev-vdW-DF2 by 0.30 eV (59%). A second check judged r²SCAN+rVV10's mean errors by pass marks that we fixed beforehand. Its measurements are mostly of small molecules, and its desorptions mostly of weakly bound ones, near 200 K. The 55 free-energy barriers to desorption from metals were 22% off, mostly too high, which passes, but is no better than guessing one value for all (rev-vdW-DF2 was 30% off, mostly too low, and misses). Without Au and Ag r²SCAN+rVV10's error is 32%, which would miss. The 31 on bare oxides and graphite were 18% off, which passes (rev-vdW-DF2 was 29% off, and misses). The 20 prefactors of desorption were 1.5 decades off, mostly too high, which only just passes, but is no better than guessing one value for all. The 16 free-energy barriers to a first reaction on metals were 26% off, mostly too low, which misses (rev-vdW-DF2 was 26% off, mostly too low, and misses). The 14 free-energy barriers to a layer's decomposition on metals were 51% off, mostly too high, which misses, and is no better than guessing one value for all (rev-vdW-DF2 was 50% off, and misses). The worst was four times too high, in a perfect layer that left its fragments no free site, and 3 more layers gave no value. The 10 chances that a precursor reacts at a collision were 4.2 decades off, too high in 8, which misses, and is no better than guessing one value for all (rev-vdW-DF2 was 4.0 decades off, too high in 8, and misses). About half of those references are our estimates from the dose that saturates a face, whereas the calculation is for its best site. The 12 chances that H₂ or CH₄ reacts at a collision with a metal were 1.6 decades off, too high in 12, which passes (rev-vdW-DF2 was 1.0 decades off, too high in 10, and passes). The 43 full layers' densities were 27% off, which misses. On metals the outcome was right for 42 of 43 molecules that react on heating, and 18 of 27 that leave whole, which misses. Another 5 of its slowest cases hadn't ended. No rate was checked for a precursor of Mo, Ru or Hf, on a native oxide, or for any precursor on a layer.", "definitions": "Energies are electronic ones, in eV, with no zero-point term. A binding energy, a top and a reaction energy count from the surface and the molecule apart, and are negative where they lie lower. A reaction's top is its highest saddle, or what stands in for one, and its products may lie higher still. Its barrier is that top above the whole molecule's bound state, as it's given. No barrier was searched between that state and the gas or a path's start, so the desorption barrier is taken as the binding's size. A reaction's values are those of the site where its path was followed, and its product may lie lower at another. A table of the fastest reaction's rates takes each method's own fastest at each temperature. But on a layer each reaction's way in from the gas was followed too, and gives the top where it's the harder step. A layer's loss counts from the intact layer, with any co-reactant apart. It's that of one of the better-held molecules, so a weaker one may go sooner, and the last ones later. A method that has no value for it is given r²SCAN+rVV10's in the fates. Those and the uptakes are a freshly dosed layer's, before any co-reactant. A star marks what is bound to the surface, and ·H a molecule or ligand that has taken up a hydrogen.", "rates": {"about": "Rates are by transition-state theory, from each named method's energies on r²SCAN+rVV10's structures, with a value for each temperature. The spread is the range of the methods' logarithms. rev-vdW-DF2 and optB88-vdW are close kin, so their agreement shows little. Gases are ideal, with their translation, rigid rotation, symmetry number and spin. Calculated vibrations are r²SCAN+rVV10's harmonic ones, of the whole molecule and of the surface's light atoms that it engages. A small imaginary one counts as real, and any under 50 cm⁻¹ is raised to that. Estimated vibrations come from a rule of ours, which turns a gas's rigid motions into soft vibrations and is fitted to calculated ones, so their prefactors are only typical ones. On 919 calculated states, most of them outside that fit, it misses the free energy's thermal part by 12% on average (about 13-fold in a rate at 280 °C), and by far more with bulky ligands, so it's shifted to match a like calculated state where there is one. For a bulky precursor that is bonded or reacting on an insulator's layer, that shift instead comes from fits of ours to how tightly its structure is held, made on about 4,000 calculated states. With each face left out in turn, they miss those states' thermal part by 5% on average (about threefold in a rate at 250 °C). They're less sure in the most crowded states, and at a top that is no saddle. On a conductor's layer the same fits are used, and are less sure, since they were made on insulators. They're corrected there by half of their mean miss on the clean face, for that precursor or else for others. Every site is taken to cover 0.2 nm², to match the calculated one, to ignore its neighbours and to trap each molecule that strikes it while it's empty. Desorption follows from that by detailed balance. “At once” marks a constant over kT/h, about 10¹³ s⁻¹, where this theory fails and no spread is given. A reaction's rate is how fast an unreacted site is converted for good, if that were its only reaction. A product can fall back until its by-product leaves, or until a further step uses it up, which is assumed to take a second. Only the time that a site spends unreacted is counted, so a rate can exceed that step's. A layer's group that leaves as a molecule counts as lost only once it's in the gas. An H atom that splits off an arriving molecule on a metal is assumed not to return. The rate includes the wait for a molecule, so it can't exceed the collisions, and methods that all reach that limit may still differ on the barrier. Tunnelling, other conformers and a weakly bound molecule's free gliding are left out, so the spread isn't the whole error. These are single steps on an ideal face, and not rates of growth.", "celsius": [150, 250, 350], "pressures_Pa": {"precursor": 10, "inhibitor": 100, "co-reactant": 100}}, "surfaces": {"Ru(0001)": {"is": "bare Ru(0001)", "work_function_eV": {"r²SCAN+rVV10": 5.15}}, "bare HfO₂": {"is": "bare amorphous HfO₂", "note": "This is one patch of 1.2 nm² of one glass, whose sites differ from each other and from other patches'.", "slab's_band_edges_from_the_vacuum_eV": {"r²SCAN+rVV10": {"highest_filled": -7.09, "lowest_empty": -2.8}, "HSE06-D3(BJ)": {"highest_filled": -7.79, "lowest_empty": -2.43}}}}, "precursor_on_the_clean_surfaces": {"Ru(0001)": {"cell": "1.01 nm², 64 atoms before the gas, 3×3 k-points and 510 eV", "doubts": ["Some of these results are doubtful; see the notes after them."], "whole_molecule": {"held_by": "3 bonds between its Ru and the face's Ru and 5 bonds between its C and the face's Ru", "shortest_distances_Å": {"its Ru to the face's Ru": 2.56, "its C to the face's Ru": 2.14}, "its_most_stretched_bond": "Ru–C, by 114%", "bader_charge_of_the_bound_molecule_e": -0.38, "binding_energy_eV": {"r²SCAN+rVV10": -3.15, "rev-vdW-DF2": -2.7, "optB88-vdW": -2.62, "spread": "0.53 eV (17%)"}, "vibrations": "calculated", "desorption": {"log10_prefactor_per_second_at_250_C": 18.1, "log10_rate_constant_per_second": {"r²SCAN+rVV10": [-20.3, -13.0, -8.0], "rev-vdW-DF2": [-15.0, -8.6, -4.3], "optB88-vdW": [-14.0, -7.9, -3.7], "spread": [6.3, 5.1, 4.3]}}}, "fastest_reaction_by_r²SCAN+rVV10_at_250_C": {"equation": "Ru(EtCp)₂ → C₁₄H₁₇Ru* + H*, by C–H scission", "doubts": ["Its top is the highest structure on the lowest way through all that DFT's search calculated, and may be no true saddle.", "Some of these results are doubtful; see the notes after them."], "sort": "scission of one of its C–H bonds", "lengths_at_its_top_Å": {"C–H, parting": 1.44}, "bader_charge_of_the_gas's_atoms_at_its_end_e": -0.59, "barrier_eV": {"r²SCAN+rVV10": 0.21, "rev-vdW-DF2": 0.18, "optB88-vdW": 0.22, "spread": "0.04 eV (19%)"}, "reaction_energy_eV": {"r²SCAN+rVV10": -3.94, "rev-vdW-DF2": -3.44, "optB88-vdW": -3.31, "spread": "0.63 eV (16%)"}, "vibrations": "calculated", "log10_prefactor_per_second_at_250_C": 13.0, "notes_on_the_results": {"doubts": ["An approximate top stands in for its transition state, so its rate is rough.", "On its path the molecule comes near its periodic image, so the values include that contact."]}}, "log10_rate_of_the_fastest_reaction_per_site_per_second": {"r²SCAN+rVV10": [4.2, 4.1, 4.1], "rev-vdW-DF2": [4.2, 4.1, 4.1], "optB88-vdW": [4.2, 4.1, 4.1], "spread": [0.0, 0.0, 0.0]}, "other_reactions": [{"equation": "Ru(EtCp)₂ → Ru(EtCp)* + EtCp*", "no_result": "DFT followed it, but its top, its product or its rate was unsound, so its values are left out. As calculated it wasn't clearly faster than those that are given, though it might be."}], "notes_on_the_results": {"doubts": ["The bound molecule comes within 2.3 Å of its periodic image, so its energy includes that contact.", "The bound molecule has a bond far longer than in the gas (Ru–C, by 114%), so it's only loosely called whole. Its binding, and the barriers that count from it, are those of a molecule that has already opened or partly come apart."]}}, "bare HfO₂": {"cell": "1.19 nm², 93 atoms before the gas, 1×1 k-points and 540 eV", "doubts": ["Some of these results are doubtful; see the notes after them."], "whole_molecule": {"held_by": "2 bonds between its C and the face's Hf", "shortest_distances_Å": {"its C to the face's Hf": 2.6}, "bader_charge_of_the_bound_molecule_e": 0.08, "binding_energy_eV": {"r²SCAN+rVV10": -1.51, "rev-vdW-DF2": -1.23, "optB88-vdW": -1.5, "HSE06-D3(BJ)": -1.67, "ωB97M-V": -1.56, "spread": "0.44 eV (29%)"}, "vibrations": "calculated", "desorption": {"log10_prefactor_per_second_at_250_C": 17.6, "log10_rate_constant_per_second": {"r²SCAN+rVV10": [0.8, 4.0, 6.2], "rev-vdW-DF2": [4.1, 6.7, 8.4], "optB88-vdW": [0.9, 4.1, 6.3], "HSE06-D3(BJ)": [-1.1, 2.4, 4.9], "ωB97M-V": [0.1, 3.5, 5.7], "spread": [5.2, 4.3, 3.5]}}}, "fastest_reaction_by_r²SCAN+rVV10_at_250_C": {"equation": "Ru(EtCp)₂ → Ru(EtCp)* + EtCp*", "doubts": ["Some of these results are doubtful; see the notes after them."], "sort": "scission of its Ru–EtCp bond", "lengths_at_its_top_Å": {"Ru–C, parting": 2.79, "Ru–O, forming": 3.02, "C–Hf, forming": 2.63}, "bader_charge_of_the_gas's_atoms_at_its_end_e": 0.11, "barrier_eV": {"r²SCAN+rVV10": 2.43, "rev-vdW-DF2": 2.44, "optB88-vdW": 2.34, "HSE06-D3(BJ)": 2.51, "ωB97M-V": 2.65, "spread": "0.31 eV (13%)"}, "reaction_energy_eV": {"r²SCAN+rVV10": -1.19, "rev-vdW-DF2": -0.68, "optB88-vdW": -1.13, "HSE06-D3(BJ)": -1.46, "ωB97M-V": -1.3, "spread": "0.78 eV (66%)"}, "vibrations": "calculated", "log10_prefactor_per_second_at_250_C": 13.2, "notes_on_the_results": {"doubts": ["Another proposed path, which might be lower, came to nothing in DFT.", "Its reaction energy is that of a lower form of the product, to which no way was calculated."]}}, "log10_rate_of_the_fastest_reaction_per_site_per_second": {"r²SCAN+rVV10": [-15.4, -10.2, -8.3], "rev-vdW-DF2": [-15.8, -12.6, -10.8], "optB88-vdW": [-14.3, -9.4, -7.7], "HSE06-D3(BJ)": [-16.4, -10.8, -7.7], "ωB97M-V": [-18.0, -12.1, -9.6], "spread": [3.7, 3.2, 3.1]}, "notes_on_the_results": {"doubts": ["The bound molecule comes within 2.7 Å of its periodic image, so its energy includes that contact."]}}}, "inhibitor_on_the_clean_surfaces": {"Ru(0001)": {"cell": "1.01 nm², 64 atoms before the gas, 3×3 k-points and 510 eV", "whole_molecule": {"held_by": "3 bonds between its C and the face's Ru and 1 bond between its N and the face's Ru", "shortest_distances_Å": {"its C to the face's Ru": 2.15, "its N to the face's Ru": 2.21}, "its_most_stretched_bond": "C–C, by 4%", "bader_charge_of_the_bound_molecule_e": -0.29, "binding_energy_eV": {"r²SCAN+rVV10": -3.48, "rev-vdW-DF2": -3.03, "optB88-vdW": -2.75, "spread": "0.73 eV (21%)"}, "vibrations": "calculated", "desorption": {"log10_prefactor_per_second_at_250_C": 19.0, "log10_rate_constant_per_second": {"r²SCAN+rVV10": [-22.2, -14.3, -8.9], "rev-vdW-DF2": [-16.8, -10.0, -5.3], "optB88-vdW": [-13.5, -7.2, -3.0], "spread": [8.7, 7.1, 5.9]}}}, "fastest_reaction_by_r²SCAN+rVV10_at_250_C": {"equation": "aniline → NHPh* + H*, by N–H scission", "doubts": ["Some of these results are doubtful; see the notes after them."], "sort": "scission of its N–H bond", "lengths_at_its_top_Å": {"N–H, parting": 1.45}, "bader_charge_of_the_gas's_atoms_at_its_end_e": -1.01, "barrier_eV": {"r²SCAN+rVV10": 0.95, "rev-vdW-DF2": 0.91, "optB88-vdW": 0.94, "spread": "0.04 eV (4%)"}, "top_eV": {"r²SCAN+rVV10": -2.53, "rev-vdW-DF2": -2.12, "optB88-vdW": -1.8, "spread": "0.73 eV (29%)"}, "reaction_energy_eV": {"r²SCAN+rVV10": -3.47, "rev-vdW-DF2": -3.03, "optB88-vdW": -2.73, "spread": "0.74 eV (21%)"}, "vibrations": "calculated and estimated", "log10_prefactor_per_second_at_250_C": 13.3, "notes_on_the_results": {"doubts": ["By r²SCAN+rVV10 at 250 °C its H could return within a second, so its rate holds only if that H is carried off.", "Its reaction energy is that of a lower form of the product, to which no way was calculated."]}}, "log10_rate_of_the_fastest_reaction_per_site_per_second": {"r²SCAN+rVV10": [4.1, 5.3, 5.3], "rev-vdW-DF2": [4.6, 5.3, 5.3], "optB88-vdW": [4.2, 5.3, 5.3], "spread": [0.5, 0.0, 0.0]}, "other_reactions": [{"equation": "aniline → C₆H₆N* + H*, by C–H scission", "r²SCAN+rVV10": {"reaction_energy_eV": -3.14}}]}, "bare HfO₂": {"cell": "1.19 nm², 93 atoms before the gas, 1×1 k-points and 540 eV", "whole_molecule": {"held_by": "1 bond between its N and the face's Hf and 1 hydrogen bond between its H and the face's O", "shortest_distances_Å": {"its N to the face's Hf": 2.35, "its H to the face's O": 2.26}, "its_most_stretched_bond": "N–C, by 4%", "bader_charge_of_the_bound_molecule_e": 0.09, "binding_energy_eV": {"r²SCAN+rVV10": -2.13, "rev-vdW-DF2": -1.85, "optB88-vdW": -2.08, "HSE06-D3(BJ)": -2.3, "ωB97M-V": -2.27, "spread": "0.45 eV (21%)"}, "vibrations": "calculated", "desorption": {"log10_prefactor_per_second_at_250_C": 18.2, "log10_rate_constant_per_second": {"r²SCAN+rVV10": [-5.7, -1.1, 1.9], "rev-vdW-DF2": [-2.4, 1.6, 4.2], "optB88-vdW": [-5.2, -0.7, 2.3], "HSE06-D3(BJ)": [-7.7, -2.8, 0.6], "ωB97M-V": [-7.4, -2.5, 0.8], "spread": [5.3, 4.4, 3.6]}}}, "fastest_reaction_by_r²SCAN+rVV10_at_250_C": {"equation": "aniline → NHPh* + H*, by N–H scission", "doubts": ["Some of these results are doubtful; see the notes after them."], "sort": "scission of its N–H bond", "lengths_at_its_top_Å": {"N–H, parting": 1.37, "H–O, forming": 1.18, "N–Hf, forming": 2.25}, "bader_charge_of_the_gas's_atoms_at_its_end_e": 0.01, "barrier_eV": {"r²SCAN+rVV10": 0.57, "rev-vdW-DF2": 0.52, "optB88-vdW": 0.61, "HSE06-D3(BJ)": 0.66, "ωB97M-V": 0.71, "spread": "0.19 eV (33%)"}, "top_eV": {"r²SCAN+rVV10": -1.57, "rev-vdW-DF2": -1.33, "optB88-vdW": -1.47, "HSE06-D3(BJ)": -1.64, "ωB97M-V": -1.56, "spread": "0.31 eV (20%)"}, "reaction_energy_eV": {"r²SCAN+rVV10": -2.03, "rev-vdW-DF2": -1.72, "optB88-vdW": -1.86, "HSE06-D3(BJ)": -2.17, "ωB97M-V": -2.12, "spread": "0.45 eV (22%)"}, "vibrations": "calculated", "log10_prefactor_per_second_at_250_C": 13.1, "notes_on_the_results": {"doubts": ["By r²SCAN+rVV10 at 250 °C its product mostly falls back, so its rate rests on the assumed further step, and would be higher if that is quicker.", "Its reaction energy is that of a lower form of the product, to which no way was calculated."]}}, "log10_rate_of_the_fastest_reaction_per_site_per_second": {"r²SCAN+rVV10": [-0.1, 0.0, 0.1], "rev-vdW-DF2": [-0.5, -0.3, -0.2], "optB88-vdW": [-1.6, -1.2, -0.9], "HSE06-D3(BJ)": [-0.4, -0.3, -0.1], "ωB97M-V": [-0.7, -0.4, -0.3], "spread": [1.5, 1.2, 1.0]}}}, "inhibitor_layers": {"Ru(0001)": {"form": "a layer of C₆H₆N from aniline, held by N–Ru and C–Ru bonds (aniline → C₆H₆N* + ½ H₂)", "molecules_in_the_cell": 3, "molecules_per_nm2": 1.9, "height_Å": 2.6, "bonds_to_the_face": {"N–Ru": {"for_each_molecule": 1.0, "mean_Å": 2.14}, "C–Ru": {"for_each_molecule": 4.7, "mean_Å": 2.28}}, "share_of_the_face_hidden_from_above": 0.74, "widest_opening_from_above_Å": 3.6, "widest_opening_with_one_missing_Å": 6.8, "energy_of_adding_the_first_eV": {"r²SCAN+rVV10": -2.85, "rev-vdW-DF2": -2.47, "optB88-vdW": -2.26, "spread": "0.59 eV (21%)"}, "loss_by_H₂": {"equation": "C₆H₆N* + H₂ → aniline + H*", "doubts": ["Some of these results are doubtful; see the notes after them."], "top_eV": {"rev-vdW-DF2": -0.07, "optB88-vdW": 0.04}, "note": "In r²SCAN+rVV10 its top is crossed far faster than this, and the rate is set by the escape of what leaves.", "reaction_energy_with_the_by_product_adsorbed_eV": {"rev-vdW-DF2": -0.86, "optB88-vdW": -0.77}, "reaction_energy_with_the_by_product_in_the_gas_eV": {"r²SCAN+rVV10": 1.84, "rev-vdW-DF2": 1.58, "optB88-vdW": 1.45, "spread": "0.39 eV (21%)"}, "vibrations": "calculated", "log10_rate_per_molecule_per_second": {"r²SCAN+rVV10": [-14.5, -9.3, -6.3], "rev-vdW-DF2": [-10.7, -6.8, -4.2], "optB88-vdW": [-9.2, -5.6, -3.2], "spread": [5.3, 3.7, 3.1]}, "notes_on_the_results": {"doubts": ["The layer is crowded, in that its weakest molecule gains 0.5 eV less than a lone one in r²SCAN+rVV10. Any one molecule's loss can relieve that, so a fast loss may only thin the layer."]}}}, "bare HfO₂": {"form": "a layer of C₆H₆N and H from aniline, held by N–Hf bonds (aniline → C₆H₆N* + H*)", "molecules_in_the_cell": 2, "molecules_per_nm2": 1.7, "height_Å": 3.0, "bonds_to_the_face": {"N–Hf": {"for_each_molecule": 1.0, "mean_Å": 2.24}}, "share_of_the_face_hidden_from_above": 0.6, "widest_opening_from_above_Å": 4.1, "widest_opening_with_one_missing_Å": 6.1, "face's_protons_left_in_the_cell": {"O–H": 1}, "energy_of_adding_the_first_eV": {"r²SCAN+rVV10": -2.03, "rev-vdW-DF2": -1.72, "optB88-vdW": -1.86, "HSE06-D3(BJ)": -2.17, "ωB97M-V": -2.12, "spread": "0.45 eV (22%)"}}}, "precursor_on_a_full_layer": {"Ru(0001)": {"cell": "1.57 nm², with 139 atoms in the slab and its layer, 2×2 k-points and a cutoff of 510 eV", "not_searched": ["No further reaction was searched, since in the learned potential the precursor reacts freely with the face itself."], "whole_molecule": {"held_by": "no bond or hydrogen bond, going by distances", "shortest_distances_Å": {"its H to the face's Ru": 2.76}, "height_of_its_Ru_above_the_undisturbed_layer's_highest_heavy_atom_Å": 3.2, "bader_charge_of_the_bound_molecule_e": -0.05, "binding_energy_eV": {"r²SCAN+rVV10": -1.04, "rev-vdW-DF2": -0.87, "optB88-vdW": -1.16, "spread": "0.29 eV (28%)"}, "vibrations": "estimated", "desorption": {"log10_prefactor_per_second_at_250_C": 18.2, "log10_rate_constant_per_second": {"r²SCAN+rVV10": [7.2, 9.3, 10.8], "rev-vdW-DF2": [9.2, 11.0, 12.1], "optB88-vdW": [5.8, 8.2, 9.8], "spread": [3.4, 2.8, 2.3]}}}, "fastest_reaction_by_r²SCAN+rVV10_at_250_C": {"equation": "Ru(EtCp)₂ → C₁₄H₁₇Ru* + H*, by C–H scission", "doubts": ["Some of these results are doubtful; see the notes after them."], "sort": "scission of one of its C–H bonds", "lengths_at_its_top_Å": {"C–H, parting": 1.45}, "barrier_eV": {"r²SCAN+rVV10": 0.27, "rev-vdW-DF2": 0.42, "optB88-vdW": 0.59, "spread": "0.32 eV (119%)"}, "top_eV": {"r²SCAN+rVV10": -0.77, "rev-vdW-DF2": -0.44, "optB88-vdW": -0.57, "spread": "0.33 eV (43%)"}, "reaction_energy_eV": {"r²SCAN+rVV10": -1.58, "rev-vdW-DF2": -1.19, "optB88-vdW": -1.29, "spread": "0.39 eV (25%)"}, "vibrations": "estimated", "log10_prefactor_per_second_at_250_C": 12.8, "notes_on_the_results": {"doubts": ["By r²SCAN+rVV10 at 250 °C its H could return within a second, so its rate holds only if that H is carried off."]}}, "log10_rate_of_the_fastest_reaction_per_site_per_second": {"r²SCAN+rVV10": [4.2, 4.1, 4.1], "rev-vdW-DF2": [4.1, 3.7, 3.0], "optB88-vdW": [4.2, 4.1, 3.8], "spread": [0.1, 0.4, 1.1]}}, "bare HfO₂": {"note": "These take the layer as given, though r²SCAN+rVV10 doesn't show it to stay at 350 °C.", "cell": "1.19 nm², with 121 atoms in the slab and its layer, 1×1 k-points and a cutoff of 540 eV", "doubts": ["Some of these results are doubtful; see the notes after them."], "not_searched": ["The products of scission of its Ru–EtCp bond didn't keep their bonds as DFT relaxed them."], "whole_molecule": {"held_by": "no bond or hydrogen bond, going by distances", "shortest_distances_Å": {"its C to the face's Hf": 3.29}, "height_of_its_Ru_above_the_undisturbed_layer's_highest_heavy_atom_Å": -0.1, "bader_charge_of_the_bound_molecule_e": 0.02, "binding_energy_eV": {"r²SCAN+rVV10": -1.03, "rev-vdW-DF2": -0.83, "optB88-vdW": -1.21, "HSE06-D3(BJ)": -1.19, "ωB97M-V": -1.18, "spread": "0.38 eV (37%)"}, "vibrations": "estimated", "desorption": {"log10_prefactor_per_second_at_250_C": 18.2, "log10_rate_constant_per_second": {"r²SCAN+rVV10": [7.3, 9.4, 10.8], "rev-vdW-DF2": [9.6, 11.3, 12.4], "optB88-vdW": [5.2, 7.7, 9.4], "HSE06-D3(BJ)": [5.4, 7.8, 9.5], "ωB97M-V": [5.5, 7.9, 9.6], "spread": [4.4, 3.6, 3.0]}}}, "fastest_reaction_by_r²SCAN+rVV10_at_250_C": {"equation": "[C₆H₅N]H* + Ru(EtCp)₂ → [C₆H₅N]Ru(EtCp)* + EtCpH, where the inhibitor's group is in square brackets", "doubts": ["Some of these results are doubtful; see the notes after them."], "sort": "an attack at the inhibitor's own N–H", "lengths_at_its_top_Å": {"N–H, parting": 1.41, "H–C, forming": 1.36, "Ru–N, forming": 2.17}, "barrier_eV": {"r²SCAN+rVV10": 3.36, "rev-vdW-DF2": 3.27, "optB88-vdW": 3.22, "HSE06-D3(BJ)": 3.58, "ωB97M-V": 3.94, "spread": "0.72 eV (21%)"}, "top_eV": {"r²SCAN+rVV10": 2.32, "rev-vdW-DF2": 2.44, "optB88-vdW": 2.02, "HSE06-D3(BJ)": 2.38, "ωB97M-V": 2.76, "spread": "0.74 eV (32%)"}, "reaction_energy_with_the_by_product_in_the_gas_eV": {"r²SCAN+rVV10": 2.12, "rev-vdW-DF2": 2.05, "optB88-vdW": 1.83, "HSE06-D3(BJ)": 2.12, "ωB97M-V": 2.3, "spread": "0.47 eV (22%)"}, "desorption_barrier_of_the_by_product_eV": {"r²SCAN+rVV10": 0.68, "rev-vdW-DF2": 0.52, "optB88-vdW": 0.72, "HSE06-D3(BJ)": 0.61, "ωB97M-V": 0.62, "spread": "0.20 eV (29%)"}, "vibrations": "estimated", "log10_prefactor_per_second_at_250_C": 12.7, "notes_on_the_results": {"doubts": ["Other bonds changed too, or an inhibitor was pushed up, and the energies include that."]}}, "log10_rate_of_the_fastest_reaction_per_site_per_second": {"r²SCAN+rVV10": [-28.7, -23.5, -20.0], "rev-vdW-DF2": [-30.0, -24.6, -20.9], "optB88-vdW": [-25.0, -20.6, -17.5], "HSE06-D3(BJ)": [-29.4, -24.1, -20.5], "ωB97M-V": [-33.9, -27.7, -23.5], "spread": [8.9, 7.1, 6.0]}, "notes_on_the_results": {"doubts": ["The bound precursor comes within 2.9 Å of its periodic image, so its energy includes that contact."]}}}, "precursor_on_a_layer_with_one_molecule_missing": {"Ru(0001)": {"cell": "1.57 nm², with 126 atoms in the slab and its layer, 2×2 k-points and a cutoff of 510 eV", "not_searched": ["No further reaction was searched, since in the learned potential the precursor reacts freely with the face itself."], "whole_molecule": {"held_by": "bonding of its Ru to the face's Ru and bonding of its C to the face's Ru", "shortest_distances_Å": {"its C to the face's Ru": 2.17, "its Ru to the face's Ru": 2.52}, "height_of_its_Ru_above_the_undisturbed_layer's_highest_heavy_atom_Å": 0.0, "bader_charge_of_the_bound_molecule_e": -0.59, "binding_energy_eV": {"r²SCAN+rVV10": -1.99, "rev-vdW-DF2": -1.62, "optB88-vdW": -1.64, "spread": "0.37 eV (19%)"}, "vibrations": "estimated", "desorption": {"log10_prefactor_per_second_at_250_C": 19.0, "log10_rate_constant_per_second": {"r²SCAN+rVV10": [-4.4, 0.1, 3.1], "rev-vdW-DF2": [0.0, 3.7, 6.1], "optB88-vdW": [-0.2, 3.5, 6.0], "spread": [4.4, 3.6, 3.0]}}}, "fastest_reaction_by_r²SCAN+rVV10_at_250_C": {"equation": "Ru(EtCp)₂ → C₁₄H₁₇Ru* + H*, by C–H scission", "sort": "scission of one of its C–H bonds", "lengths_at_its_top_Å": {"C–H, parting": 1.45}, "barrier_eV": {"r²SCAN+rVV10": 0.37, "rev-vdW-DF2": 0.4, "optB88-vdW": 0.53, "spread": "0.16 eV (43%)"}, "vibrations": "estimated", "log10_prefactor_per_second_at_250_C": 12.6}, "log10_rate_of_the_fastest_reaction_per_site_per_second": {"r²SCAN+rVV10": [4.2, 4.1, 4.1], "rev-vdW-DF2": [4.2, 4.1, 4.1], "optB88-vdW": [4.2, 4.1, 4.1], "spread": [0.0, 0.0, 0.0]}}}, "run_times": {"about": "Measured hours of all the calculations that this pair draws on, most of which other records share. A card is a GPU.", "programs": ["dft", "dft", "PET-MAD-S 1.6.0", "dft-python", "simple-dftd3 1.7"], "r²SCAN+rVV10": {"core_hours": 1770.65, "card_hours": 0.26}, "rev-vdW-DF2": {"core_hours": 153.28}, "optB88-vdW": {"core_hours": 165.47}, "HSE06-D3(BJ)": {"core_hours": 145.71}, "ωB97M-V": {"core_hours": 441.92, "card_hours": 0.01}, "searches, and other runs": {"core_hours": 592.94, "card_hours": 0.25}}}